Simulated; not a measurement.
{"formula": "Sc6NiBi2", "space_group": "P-62m", "property": "optical response and colour of a metal", "method": {"name": "r²SCAN", "program": "dft", "known_error": "In our tests on 21 metals, its reflectance near 633 nm missed the measured one by 4 percentage points in the median, but by 19 to 28 in copper, TiN and AuAl₂, and in an earlier test by 38 in VN."}, "notes": ["The spectrum is that of independent particles, without local fields or spin–orbit coupling. The free electrons' damping isn't calculated, but taken as 0.1 eV. The transitions between bands are smeared by 0.1 eV, and their lifetimes, which would smooth peaks and dips, are left out.", "A reflectance is a flat surface's at normal incidence, and the colour is that of its mirror reflection in daylight. They and ε are means over polarisations. The film is free-standing and has that mean ε, and the sunlight is AM1.5G. The sphere is far smaller than the wavelength, and a value for a range is a mean over photon energy. The dip is the lowest clear local minimum from 390 to 750 nm, and its place is only rough.", "These are the figures of the magnetic order that is given, and can change much with that order. The plasma energy and colour can be far off if the moments are false.", "The lowest plasmon is taken as the first energy at which ε₁ rises through zero with an ε₂ under 2, or under 5 if that zero is sharp. The strongest peak of energy loss can lie far higher. Over 8 eV ε₁ often grazes zero, so the plasmon can be many eV wide, and another zero could have counted. Its energy hasn't been tested against measurement.", "The remaining notes are on the crystal's structure and ground state.", "r²SCAN can give a metal moments that are too large, or that the real one lacks, and can choose the wrong order."], "structure": {"cell": {"a": 7.802, "c": 3.904}, "sites": [["Sc", "3f", 0.3909, 0, 0], ["Sc", "3g", 0.7684, 0, 0.5], ["Ni", "1a", 0, 0, 0], ["Bi", "2d", "1/3", "2/3", 0.5]], "relaxed_in": "r²SCAN", "starting_structure": "a calculated one from the Open Quantum Materials Database"}, "values": {"unscreened_plasma_energy_of_free_electrons_eV": 2.12, "least_unscreened_plasma_energy_over_polarisations_eV": 1.45, "polarisation_of_plasmon_and_onset": "along c", "lowest_plasmon_eV": 14.28, "interband_onset_eV": null, "reflectance_percent": {"450 nm": 42, "550 nm": 40, "633 nm": 41, "650 nm": 41}, "permittivity_at_633_nm": {"ε1": 4.9, "ε2": 12}, "dip_in_reflectance": {"wavelength_nm": 550, "reflectance_percent": 40}, "interband_ε2": {"0.5 eV": 32, "0.75 eV": 27, "1 eV": 24, "1.25 eV": 23, "1.5 eV": 20, "2 eV": 12, "3 eV": 12, "5 eV": 9.2}, "colour_CIELAB": {"L*": 70, "a*": 0, "b*": -1, "C*": 1}, "sunlight_absorbed_by_an_opaque_piece_percent": 53, "daylight_through_a_10_nm_film_percent": 33, "width_of_hyperbolic_range_eV": 0.0, "absorption_of_a_small_sphere_in_water_um2_per_um3": {"400 to 700 nm": 15, "700 to 1350 nm": 6.4}, "mean_interband_ε2_from_800_to_2500_nm": 25}, "ground_state": {"method": "r²SCAN", "program": "dft", "energy_above_hull_meV_per_atom": 9, "magnetic_order": "ferromagnetic"}, "notes_on_the_results": {"notes": ["The free electrons' plasma energy is 2.12 eV (1.4 across c and 3.0 along c). The plasmon is given for light polarised along c, where the crystal conducts best. That polarisation's ε₁ first rises through zero at 0.50 eV, but with an ε₂ of 33 that is too damped to count as a plasmon. The lowest zero that is sharp, or has little loss, is the plasmon at 14.28 eV.", "For light polarised along c, the ε₂ of the transitions between bands is already over 1 at 0.3 eV, the lowest energy that is looked at, so no onset is given. A clear window, in which it stays under 1 just above the plasmon, is looked for only where the plasmon lies under 5 eV.", "At 633 nm, depending on the polarisation, it reflects 41% across c and 39% along c, a contrast of 3 points by the unrounded values.", "The absorption of a small sphere of it in water has no strong, clear peak between 0.5 and 5 eV, but rises to 55 μm² per μm³ by 5 eV. The sphere's plasmon needs ε₁ near −3.5 and a small ε₂.", "From 1.11 eV to 1.48 eV, ε₁ is negative for one polarisation and positive for another, and that is the widest of several such stretches. But to count as hyperbolic it has to be larger in size than ε₂ in both, and no such range is 0.05 eV wide. Within that stretch it comes nearest at 1.24 eV, where ε is 13 + 24i across c and −2.2 + 20i along c."]}, "run_times": {"this_property": ["r²SCAN single point with independent-particle optics (9 atoms, 624 k-points, 155 bands, k·p interpolation between the k-points, spin-polarised): 84 s on 16 vCPUs (AMD EPYC)."]}}